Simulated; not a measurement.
{"formula": "BaSn2S3", "space_group": "P2_1/m", "property": "phonon spectrum", "method": {"name": "harmonic phonons by finite displacements in r²SCAN+rVV10", "program": "The DFT code for the forces and phonopy 4.13 for the interpolation, with our own scripts for the force constants and sums", "known_error": "In our tests of r²SCAN on insulators without moments, the highest optical frequency at Γ, without any longitudinal shift, was typically 1.3% from the measured one (91 crystals) and the entropy at 298 K 1.2% (62), with nine in ten within about 6 and 4%, but one soft polar mode was 30% too low."}, "notes": ["The force constants are from frozen waves at 8 distinct wavevectors, on a superlattice that is at least 12 Å across.", "The LO–TO splitting is from Born charges and ε∞ found by perturbation theory with r²SCAN.", "The optical frequencies at Γ are without the shift of the longitudinal modes.", "The sums over the modes are given whether or not the crystal survives to each temperature, and leave out anharmonicity and thermal expansion.", "An instability between the calculated wavevectors could be missed, as could a weak one to a uniform strain.", "The Debye temperature is that of a Debye spectrum with the same mean frequency, and can lie far from the usual one, which rests on the sound waves.", "The dispersion's lines are in the reciprocal axes of the conventional cell, and run from Γ up to the wave that doubles the primitive cell. A point with * is interpolated, which is least sure for the lowest branches, and can make a real mode imaginary. At ζ = 0 the longitudinal modes have their shift for that direction. Only the lowest and the highest modes are listed, and … stands for the rest.", "Wavevectors q are in the reciprocal axes of the conventional cell.", "The values leave out spin–orbit coupling.", "The remaining notes are on the crystal's structure and ground state.", "The gap in r²SCAN+rVV10 is typically 20 to 30% too narrow, by our tests."], "caution": "The crystal's structure or ground state is in some doubt; see the notes after the results.", "structure": {"cell": {"a": 6.162, "b": 13.522, "c": 11.844, "beta": 100.9}, "sites": [["Ba", "2e", 0.1207, 0.25, 0.476], ["Ba", "4f", 0.2067, 0.0782, 0.871], ["Sn", "2e", 0.6169, 0.25, 0.7933], ["Sn", "2e", 0.8427, 0.25, 0.1009], ["Sn", "4f", 0.2212, 0.5511, 0.4488], ["Sn", "4f", 0.4547, 0.1142, 0.2266], ["S", "2e", 0.2484, 0.25, 0.0701], ["S", "2e", 0.5725, 0.25, 0.3785], ["S", "2e", 0.9597, 0.25, 0.7174], ["S", "4f", 0.0876, 0.0792, 0.2897], ["S", "4f", 0.2576, 0.6069, 0.0505], ["S", "4f", 0.408, 0.0714, 0.6138]], "relaxed_in": "r²SCAN+rVV10", "starting_structure": "a measured one from the Crystallography Open Database"}, "values": {"has_imaginary_modes": false, "highest_frequency_cm-1": 336, "optical_frequencies_at_gamma_cm-1": [32, 37, 38, 45, 46, 50, 51, 51, 53, 55, 55, 56, 57, 58, 60, 61, 62, 63, 64, 65, 67, 67, 69, 71, 73, 75, 75, 79, 82, 82, 82, 84, 84, 85, 85, 90, 93, 93, 96, 98, 101, 104, 106, 106, 110, 113, 116, 120, 120, 127, 133, 138, 140, 152, 153, 155, 156, 164, 165, 174, 174, 176, 178, 179, 185, 187, 188, 194, 197, 197, 199, 202, 207, 208, 209, 213, 213, 214, 215, 219, 222, 222, 223, 231, 232, 235, 238, 238, 239, 249, 250, 253, 258, 259, 265, 265, 272, 273, 273, 275, 279, 281, 289, 319, 319], "highest_longitudinal_frequency_at_gamma_cm-1": 333, "frequencies_at_zone_boundary_cm-1": {"q = (0, 1/2, 1/2)": [27, 27, 31, 31, 35, 35, 38, 38, 46, 46, 53, 53, 55, 55, 58, 58, 62, 62, 62, 62, 65, 65, 67, 67, 69, 69, 72, 72, 75, 75, 75, 75, 80, 80, 82, 82, 87, 87, 92, 92, 96, 96, 98, 98, 105, 105, 111, 111, 113, 113, 122, 122, 130, 130, 146, 146, 148, 148, 158, 158, 164, 164, 174, 174, 182, 182, 184, 184, 190, 190, 195, 195, 197, 197, 206, 206, 208, 208, 213, 213, 217, 217, 221, 221, 226, 226, 234, 234, 236, 236, 245, 245, 251, 251, 252, 252, 265, 265, 270, 270, 272, 272, 278, 278, 288, 288, 320, 320], "q = (0, 1/2, 0)": [28, 28, 28, 28, 36, 36, 43, 43, 48, 48, 50, 50, 54, 54, 54, 54, 60, 60, 60, 60, 64, 64, 68, 68, 71, 71, 72, 72, 75, 75, 79, 79, 80, 80, 82, 82, 88, 88, 92, 92, 95, 95, 101, 101, 105, 105, 110, 110, 113, 113, 120, 120, 131, 131, 145, 145, 152, 152, 159, 159, 164, 164, 174, 174, 178, 178, 183, 183, 187, 187, 195, 195, 199, 199, 205, 205, 211, 211, 215, 215, 217, 217, 225, 225, 227, 227, 232, 232, 236, 236, 244, 244, 253, 253, 256, 256, 265, 265, 271, 271, 275, 275, 276, 276, 285, 285, 319, 319], "q = (0, 0, 1/2)": [28, 28, 29, 33, 34, 36, 43, 45, 46, 46, 50, 52, 54, 55, 56, 58, 58, 60, 62, 62, 63, 64, 65, 65, 65, 68, 69, 72, 73, 76, 76, 80, 81, 84, 85, 86, 88, 89, 90, 92, 93, 96, 96, 100, 101, 104, 107, 114, 115, 115, 118, 126, 128, 132, 142, 148, 151, 154, 154, 158, 163, 169, 175, 175, 181, 182, 184, 188, 188, 190, 194, 197, 200, 200, 202, 206, 208, 208, 209, 216, 218, 219, 219, 222, 226, 231, 234, 234, 234, 237, 246, 247, 248, 249, 252, 254, 264, 265, 268, 272, 272, 274, 279, 279, 287, 290, 319, 321], "q = (1/2, 0, 0)": [37, 40, 42, 47, 50, 50, 51, 51, 54, 54, 54, 56, 57, 59, 59, 61, 61, 61, 63, 64, 65, 66, 67, 68, 69, 69, 72, 73, 74, 76, 76, 79, 79, 80, 83, 89, 90, 91, 93, 95, 97, 101, 104, 104, 105, 107, 110, 114, 117, 117, 121, 125, 133, 137, 145, 146, 150, 152, 153, 159, 159, 164, 170, 170, 179, 180, 183, 186, 186, 190, 196, 198, 198, 201, 202, 206, 208, 210, 211, 215, 217, 218, 219, 221, 225, 226, 227, 230, 232, 234, 234, 240, 244, 244, 250, 258, 260, 266, 273, 275, 280, 282, 285, 290, 294, 298, 333, 335], "q = (1/2, 0, 1/2)": [38, 39, 40, 45, 48, 50, 52, 52, 53, 54, 54, 57, 58, 58, 58, 60, 62, 62, 63, 64, 65, 66, 67, 68, 69, 69, 72, 72, 73, 74, 77, 78, 79, 80, 82, 86, 93, 95, 97, 97, 100, 102, 103, 103, 106, 110, 112, 113, 113, 119, 120, 126, 132, 136, 139, 141, 148, 152, 154, 158, 164, 165, 169, 170, 173, 175, 177, 183, 186, 190, 195, 198, 199, 201, 206, 207, 210, 210, 211, 211, 214, 218, 219, 220, 226, 230, 232, 234, 234, 235, 236, 236, 237, 243, 253, 258, 262, 265, 273, 276, 279, 280, 286, 289, 296, 298, 333, 336], "q = (1/2, 1/2, 1/2)": [38, 38, 44, 44, 49, 49, 53, 53, 54, 54, 55, 55, 56, 56, 60, 60, 62, 62, 64, 64, 67, 67, 68, 68, 69, 69, 70, 70, 73, 73, 75, 75, 82, 82, 88, 88, 93, 93, 94, 94, 101, 101, 103, 103, 106, 106, 112, 112, 118, 118, 119, 119, 137, 137, 141, 141, 150, 150, 158, 158, 163, 163, 169, 169, 177, 177, 183, 183, 185, 185, 196, 196, 200, 200, 207, 207, 208, 208, 215, 215, 221, 221, 223, 223, 225, 225, 229, 229, 232, 232, 236, 236, 240, 240, 255, 255, 264, 264, 276, 276, 279, 279, 287, 287, 297, 297, 334, 334], "q = (1/2, 1/2, 0)": [40, 40, 43, 43, 50, 50, 51, 51, 53, 53, 56, 56, 59, 59, 60, 60, 62, 62, 62, 62, 66, 66, 67, 67, 69, 69, 71, 71, 74, 74, 77, 77, 84, 84, 87, 87, 93, 93, 93, 93, 99, 99, 102, 102, 106, 106, 112, 112, 119, 119, 121, 121, 136, 136, 145, 145, 148, 148, 158, 158, 160, 160, 170, 170, 180, 180, 183, 183, 189, 189, 194, 194, 198, 198, 204, 204, 209, 209, 214, 214, 218, 218, 221, 221, 228, 228, 230, 230, 233, 233, 236, 236, 242, 242, 255, 255, 264, 264, 275, 275, 279, 279, 288, 288, 297, 297, 334, 334]}, "dispersion_cm-1": {"(ζ, 0, 0)": {"ζ = 0": [0, 0, 0, 32, 37, 38, 45, 47, 50, 51, 51, 53, 55, 55, 56, 57, 59, "…", 279, 289, 291, 319, 329], "ζ = 1/4*": [27, 30, 36, 38, 43, 45, 45, 48, 49, 54, 54, 55, 55, 56, 59, "…", 285, 288, 294, 327, 333], "ζ = 1/2": [37, 41, 42, 47, 50, 50, 51, 51, 54, 54, 54, 57, 57, 59, 59, 61, "…", 290, 294, 298, 333, 335]}, "(0, ζ, 0)": {"ζ = 0": [0, 0, 0, 35, 37, 40, 45, 46, 50, 51, 51, 53, 55, 55, 56, 57, 58, "…", 279, 281, 289, 319, 319], "ζ = 1/4*": [14, 15, 20, 35, 38, 39, 41, 46, 47, 50, 51, 53, 53, 55, 56, "…", 278, 283, 288, 319, 319], "ζ = 1/2": [28, 28, 28, 28, 36, 36, 43, 43, 48, 48, 50, 50, 54, 54, 54, 54, 60, 60, 60, 60, 64, 64, 68, 68, 71, 71, 72, 72, 75, 75, "…", 271, 271, 275, 275, 276, 276, 285, 285, 319, 319]}, "(0, 0, ζ)": {"ζ = 0": [0, 0, 0, 32, 37, 38, 45, 47, 50, 51, 51, 53, 55, 55, 57, 57, 59, 60, "…", 275, 279, 289, 289, 319, 321], "ζ = 1/4*": [15, 17, 24, 32, 37, 38, 40, 46, 46, 51, 51, 53, 55, 56, 57, "…", 279, 288, 289, 319, 321], "ζ = 1/2": [28, 28, 29, 33, 34, 36, 43, 45, 45, 46, 50, 52, 54, 55, 56, "…", 279, 287, 290, 319, 321]}}, "density_of_states": {"bin_width_cm-1": 20, "percent_of_modes": [0, 4, 11, 15, 9, 8, 3, 5, 5, 7, 8, 8, 4, 6, 3, 0, 2]}, "mean_frequency_cm-1": 148, "mean_frequency_by_element_cm-1": {"Ba": 84, "Sn": 101, "S": 201}, "debye_temperature_of_the_mean_frequency_K": 284, "widest_gap_cm-1": 21, "branch_groups": [{"branches": 106, "range_cm-1": [0, 298], "kinetic_energy_percent": {"S": 49, "Sn": 34, "Ba": 17}}, {"branches": 2, "range_cm-1": [319, 336], "kinetic_energy_percent": {"S": 83, "Sn": 17}}], "zero_point_energy_meV_per_atom": 27.6, "vibrational_free_energy_meV_per_atom": {"50 K": 26, "100 K": 21, "200 K": -3, "298 K": -37, "600 K": -187, "1000 K": -445}, "vibrational_entropy_J_per_K_mol_atoms": {"50 K": 6.1, "100 K": 15.4, "200 K": 29.2, "298 K": 38.4, "600 K": 55.4, "1000 K": 68.0}, "isochoric_heat_capacity_J_per_K_mol_atoms": {"50 K": 9.7, "100 K": 17.1, "200 K": 22.2, "298 K": 23.6, "600 K": 24.6, "1000 K": 24.8}, "isochoric_specific_heat_at_298_K_J_per_g_K": 0.301, "mean_on_site_force_constant_N_per_m": {"Ba": 67, "Sn": 101, "S": 85}, "rms_displacement_along_one_axis_at_298_K_Å": {"Ba": 0.113, "Sn": 0.121, "S": 0.116}, "rms_displacement_along_one_axis_at_0_K_Å": {"Ba": 0.042, "Sn": 0.044, "S": 0.057}, "rms_displacement_by_axis_at_298_K_Å": {"Ba": {"a": 0.108, "b": 0.106, "c": 0.124}, "Sn": {"a": 0.111, "b": 0.129, "c": 0.119}, "S": {"a": 0.111, "b": 0.124, "c": 0.114}}}, "ground_state": {"method": "r²SCAN+rVV10", "program": "dft", "energy_above_hull_meV_per_atom": 0, "magnetic_order": "none"}, "notes_on_the_results": {"notes": ["The zone's boundary is listed only where a wave doubles the cell. The softest mode there has 61% of its kinetic energy on Sn, 22% on Ba and 17% on S. Sn moves furthest.", "The remaining notes are on the crystal's structure and ground state.", "Learned potentials relaxed some other structures of this formula and put them higher, and DFT didn't calculate them, so one may still be lower."]}, "run_times": {"this_property": ["r²SCAN+rVV10 single point, 259 runs: from 17 s (36 atoms, 32 k-points) to 4.3 min (72 atoms, 16 k-points) on 16 vCPUs, summing to 4.2 h.", "r²SCAN DFPT permittivity and Born charges with their ground state (36 atoms, 20 k-points, further k-points of its own for the field's response): 2.1 min on 16 vCPUs (AMD EPYC).", "phonopy, phonon spectrum and thermal properties from given force constants (36 atoms): 17 s on 4 vCPUs (Intel Xeon).", "phonopy, phonon density of states from given force constants (36 atoms): 4 s on 4 vCPUs (AMD EPYC).", "phonopy, phonon dispersion from given force constants (36 atoms): 2 s on 4 vCPUs (Intel Xeon).", "Together these used 68 vCPU-hours."]}}